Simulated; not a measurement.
{"formula": "LaBiAl2O6", "space_group": "Imm2", "property": "surface energy and band edges", "of": {"face": "(1 1 0)", "termination": "Bi0.5O1.5 (out of BiO2), with Al at 1.07 Å beneath it as cut"}, "method": {"name": "r²SCAN on a slab, with HSE06 for the band edges that are marked so", "program": "dft", "known_error": "In our tests on ten faces, ionisation energies were on average 0.4 eV off in HSE06 and 0.8 in r²SCAN, and up to 1.1 and 1.7 too low (MgO), and seven faces' affinities 0.3 and 0.4 eV off on average, and up to 0.9 and 1.2; the surface energy is untested."}, "notes": ["The band edges are the crystal's own, and leave out the face's states in the gap.", "The cut shares one plane's atoms unevenly between the two sides, and a face that ends in a whole plane can have very different values.", "The slab is bare and stoichiometric. A learned potential (PET-OMat) chose its cut and starting positions, from which r²SCAN relaxed it, with its middle held. A reconstruction may have been missed.", "The remaining notes are on the crystal's structure and ground state.", "With spin–orbit coupling a gap in r²SCAN is usually too narrow, so it needn't be nearer the real one than the gap without."], "caution": "Some of these results are doubtful; see the notes after them.", "structure": {"cell": {"a": 5.377, "b": 7.542, "c": 5.423}, "sites": [["La", "2a", 0, 0, 0], ["Bi", "2b", 0, 0.5, 0.0525], ["Al", "4d", 0, 0.2464, 0.4907], ["O", "2a", 0, 0, 0.4446], ["O", "2b", 0, 0.5, 0.4931], ["O", "8e", 0.2455, 0.273, 0.2273]], "relaxed_in": "r²SCAN", "starting_structure": "a calculated one, made by putting other elements into a structure from the Materials Project or the Crystallography Open Database and relaxing it with the learned potential PET-OMat", "slab": {"atoms": 100, "thickness_A": 21.9, "surface_cell": {"a": 5.42, "b": 9.26, "gamma": 90.0}}}, "values": {"surface_energy_J_per_m2": 1.34, "ionisation_energy_eV": 6.78, "electron_affinity_eV": 2.86, "ionisation_energy_hse06_eV": 7.36, "electron_affinity_hse06_eV": 2.66, "gap_at_face_eV": 3.64, "filled_surface_states_above_valence_top_eV": 0.28, "tensile_surface_stress_averaged_over_directions_N_per_m": -1.3, "outer_atoms_move_out_from_slab_middle_A": {"O": {"least": -0.26, "greatest": 0.24}, "Bi": 0.13}}, "ground_state": {"method": "r²SCAN", "program": "dft", "energy_above_hull_meV_per_atom": 34, "magnetic_order": "none"}, "notes_on_the_results": {"notes": ["Those differ slightly, which adds to the error of any difference between the runs, and can by itself fail a check.", "The cut breaks 11.9 Al–O (1.91 to 1.96 Å), 11.9 La–O (2.69 to 2.74 Å) and 8.0 Bi–O (2.36 Å) bonds per nm², besides 11.9 Bi–O (2.75 to 3.04 Å) contacts, for the two new faces together.", "The values leave out spin–orbit coupling, which takes the crystal's gap from 3.91 to 3.43 eV, and can move both band edges.", "The remaining notes are on the crystal's structure and ground state.", "The crystal's relaxation began in space group Cm with 10 atoms in the primitive cell, and ended within 0.03 Å of the higher symmetry of space group Imm2.", "Without spin–orbit coupling, a wide gap in r²SCAN of an oxide of Bi is typically within about 10% of the measured edge of absorption."]}, "run_times": {"this_property": ["The learned potential PET-OMat, first guess at the structure, which DFT may not use (10 atoms): 8 s on 4 vCPUs (Intel Xeon).", "The learned potential PET-OMat, screening and relaxations of candidate slabs, 5 runs (at most 128 atoms): from 1.7 min (1 face) to 8.6 min (12 faces) on 16 vCPUs, summing to 18 min.", "r²SCAN single point, 2 runs (50 atoms, cell with vacuum): 37 s (16 k-points) and 2.6 min (121 k-points) on 16 vCPUs (AMD EPYC).", "r²SCAN single point, 5 runs: from 8 s to 19 s (both of those: 10 atoms, 132 k-points) on 4 vCPUs, summing to 67 s.", "r²SCAN single point, 19 runs: from 11 s (20 atoms, 88 k-points) to 3.9 min (80 atoms, 60 k-points, cell with vacuum) on 16 vCPUs, summing to 22 min.", "r²SCAN relaxation in a fixed cell, 6 runs (cell with vacuum): from 31 s (60 atoms, 6 k-points, 9 steps) to 2.3 min (160 atoms, 3 k-points, 10 steps) on 16 vCPUs, summing to 8.4 min.", "r²SCAN single point with band energies, 3 runs (bands at 22 k-points, cell with vacuum): from 2.0 min (100 atoms, 12 k-points) to 5.6 min (160 atoms, 8 k-points) on 16 vCPUs (AMD EPYC), summing to 13 min.", "r²SCAN single point with band energies, 2 runs (10 atoms, bands at 1 k-point): 6 s (48 k-points) and 6 s (4×4×4 k-mesh) on 4 vCPUs (AMD EPYC).", "HSE06 single point with band energies (10 atoms, 48 k-points, bands at 5 k-points): 9 s on 16 vCPUs (AMD EPYC).", "HSE06 single point, 2 runs (cell with vacuum): 1.7 min (60 atoms, 6 k-points) and 2.7 min (100 atoms, 3 k-points) on 16 vCPUs.", "Together these used 18 vCPU-hours.", "These runs were for 7 cuts of its faces together."]}}